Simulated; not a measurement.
{"material": "amorphous Ca₄₀Al₃₇Si₂₃ oxide", "nominal_atomic_percent": {"Al": 15.32, "Ca": 16.56, "O": 58.59, "Si": 9.52}, "how_its_cells_were_made": "The learned potential PET-MAD-S 1.6 cooled 6 melts of about 102 atoms (starting temperature 3600 to 3900 K) at 80 to 86 K/ps, with its pressure corrected to DFT's, to 45% of their starting temperature, and then to 300 K in a few ps. VASP, in r²SCAN+rVV10 without spin, then relaxed each glass's atoms and volume at 0 K. Springs kept the hot anions from pairing. So fast a quench leaves more disorder than a real glass has, and the composition may really crystallise or unmix.", "cell": "Number 3 of 6. One cell's values scatter about the glass's.", "atoms_in_the_cell": {"Al": 16, "Ca": 17, "O": 59, "Si": 9}, "structure": {"method": "A learned potential's quench, last relaxed in r²SCAN+rVV10 by our DFT code.", "cubic_cell_side_angstrom": 10.926, "positions_angstrom": {"Al": [[9.2, 2.59, 6.41], [7.12, 4.68, 1.44], [1.47, 0.35, 2.4], [2.41, 4.26, 5.09], [3.01, 8.98, 3.41], [8.95, 7.55, 4.14], [0.37, 9.01, 8.67], [2.17, 6.81, 9.98], [2.95, 6.99, 1.76], [0.25, 9.8, 4.63], [2.53, 5.96, 7.19], [2.71, 8.88, 6.47], [4.68, 5.5, 0.12], [1.09, 6.25, 4.1], [4.43, 0.73, 2.16], [5.08, 3.99, 6.7]], "Ca": [[10.42, 5.59, 0.98], [10.35, 9.74, 0.58], [7.5, 7.72, 1.0], [5.56, 7.35, 8.3], [7.71, 4.3, 9.23], [5.77, 6.62, 3.92], [2.59, 3.65, 1.91], [6.48, 1.4, 6.42], [10.39, 5.29, 7.75], [5.2, 2.04, 10.06], [1.94, 0.89, 7.25], [3.06, 9.99, 10.64], [9.3, 4.51, 3.79], [2.49, 3.67, 9.36], [8.85, 1.02, 8.93], [7.97, 10.34, 3.6], [8.27, 9.24, 7.29]], "O": [[6.43, 5.51, 0.01], [7.56, 8.18, 3.28], [10.1, 10.16, 9.18], [9.51, 3.18, 8.01], [1.49, 9.6, 7.47], [4.23, 9.95, 6.55], [4.39, 2.34, 2.86], [6.29, 4.21, 3.0], [9.94, 1.78, 10.86], [8.18, 9.87, 1.12], [1.59, 5.72, 8.67], [7.7, 7.81, 9.33], [1.34, 4.59, 3.63], [1.4, 5.74, 5.84], [5.88, 3.28, 8.07], [4.55, 8.63, 4.3], [8.11, 5.75, 7.55], [2.37, 7.18, 3.41], [1.46, 8.41, 9.92], [3.91, 0.92, 0.54], [8.13, 6.21, 4.96], [3.4, 7.4, 7.0], [6.35, 8.33, 6.28], [7.09, 0.9, 10.51], [8.62, 0.97, 6.61], [3.92, 6.51, 9.81], [8.3, 5.77, 2.02], [1.83, 6.16, 0.68], [3.08, 10.8, 3.03], [1.18, 1.68, 9.15], [1.14, 0.49, 0.65], [1.89, 9.11, 4.92], [3.37, 4.43, 6.88], [4.48, 6.18, 1.74], [7.8, 3.35, 0.47], [8.33, 1.3, 1.98], [3.89, 4.59, 4.11], [6.44, 10.69, 7.92], [6.24, 10.66, 4.94], [3.15, 8.71, 1.6], [10.41, 6.69, 3.65], [9.48, 5.61, 9.78], [8.0, 3.76, 5.74], [10.32, 2.83, 5.06], [10.16, 7.66, 8.28], [3.99, 0.85, 8.39], [1.14, 1.89, 3.13], [5.32, 2.91, 5.29], [0.5, 0.49, 5.33], [6.06, 0.08, 2.07], [9.62, 9.01, 5.02], [1.19, 3.25, 0.24], [5.91, 5.45, 6.13], [4.56, 9.23, 9.12], [9.93, 3.49, 1.98], [9.69, 7.7, 0.14], [0.29, 10.06, 2.88], [1.94, 2.62, 5.57], [4.06, 3.88, 10.89]], "Si": [[7.31, 0.29, 1.04], [5.45, 9.38, 5.45], [9.19, 7.22, 9.59], [9.04, 2.51, 1.13], [0.68, 1.81, 10.67], [0.72, 1.98, 4.68], [5.05, 3.47, 3.79], [4.87, 10.44, 8.13], [7.54, 5.29, 6.15]]}}, "density": {"method": "The volume that VASP's r²SCAN+rVV10 gave after the learned potential's quench.", "known_error": "It was 4% from the measured density (root mean square) in 45 oxide glasses and dense films.", "g_per_cm3": 2.94}, "thermal_conductivity": {"method": "Calculated by the harmonic theory of Allen and Feldman, in r²SCAN+rVV10 without spin, by our plane-wave PAW DFT code. That relaxed the cell's atoms again at its volume, to 0.003 eV/Å, and found its force constants by perturbation theory, at 500 eV and Γ. They were interpolated to 4×4×4 wavevectors, with the long-ranged forces of the Born charges. A mode's diffusivity sums its couplings to the others by the heat flux, and we gave that sum's delta function a Gaussian's standard deviation of 1.2 meV, which is four spacings of the lower half of the modes. The modes have Bose–Einstein statistics, and the structure is frozen at every temperature. Anharmonicity, the long free paths of sound waves, any electrons' heat and a film's interfaces are left out.", "known_error": "It usually reads low, and it failed its check on films. For about 55 bulk oxide glasses at room temperature, it gave a median 0.8 of the measured value, and 0.65 to 1.1 for eight in ten. About a quarter of those were measured as diffusivities, which we multiplied by our own heat capacities. For 19 oxide and nitride films the median was 0.8 too, but that range was 0.5 to 1.6, and it predicted the changes between one laboratory's films no better than assuming none. In–Zn and In–Ga–Zn oxides read 0.45 to 0.75, and no oxide of Hf or Zr could be checked. Other temperatures are nearly unchecked, and the cold values can be much lower still, as Si₃N₄'s was at 100 K.", "at_300_k_w_per_m_k": 0.984, "along_x_y_and_z_at_300_k_w_per_m_k": [0.996, 1.02, 0.935], "by_temperature_w_per_m_k": {"100 K": 0.505, "150 K": 0.704, "200 K": 0.834, "250 K": 0.922, "300 K": 0.984, "400 K": 1.06, "500 K": 1.11, "600 K": 1.13}}, "dielectric_response": {"method": "Perturbation theory in r²SCAN+rVV10 by our DFT code, on a shifted 2×2×2 mesh, with the ions' part from the harmonic modes at Γ. One soft mode can dominate that part in a cell.", "known_error": "These weren't themselves checked against measurements. In 356 oxide cells both constants were a median 2% above those of a method in VASP, whose static constant erred by about 25% against measured oxides. That one was 1.6 to 1.8 times too high for five of nine films with much La or Zr, and only 0.4 to 0.6 of the four highest measured constants, those of Nb₂O₅, SrTa₂O₆, LaLuO₃ and a bismuth borate.", "electronic_dielectric_constant": 2.81, "static_dielectric_constant": 9.36, "mean_born_charges_e": {"Al": 2.58, "Ca": 2.36, "O": -1.84, "Si": 3.01}}, "run_times": ["r²SCAN+rVV10 relaxation, perturbation theory with a field and Allen–Feldman sums in our DFT code (101 atoms): 448 s on 16 vCPUs (AMD EPYC)."]}